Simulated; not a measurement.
{"material": "amorphous Zr₄₇Al₃₁Hf₁₁Y₁₁ oxynitride with 12% N", "nominal_atomic_percent": {"Al": 11.53, "Hf": 4.09, "N": 7.54, "O": 55.27, "Y": 4.09, "Zr": 17.48}, "how_its_cells_were_made": "The learned potential PET-MAD-S 1.6 cooled 6 melts of about 100 atoms (starting temperature 3500 to 4100 K) at 77 to 91 K/ps, with its pressure corrected to DFT's, to 45% of their starting temperature, and then to 300 K in a few ps. VASP, in r²SCAN+rVV10 without spin, then relaxed each glass's atoms and volume at 0 K. Springs kept the hot anions from pairing. So fast a quench leaves more disorder than a real glass has, and the composition may really crystallise or unmix.", "cell": "Number 1 of 6. One cell's values scatter about the glass's.", "atoms_in_the_cell": {"Al": 12, "Hf": 4, "N": 8, "O": 56, "Y": 4, "Zr": 18}, "structure": {"method": "A learned potential's quench, last relaxed in r²SCAN+rVV10 by our DFT code.", "cubic_cell_side_angstrom": 10.654, "positions_angstrom": {"Al": [[4.86, 3.41, 7.43], [7.01, 1.16, 7.07], [6.45, 3.11, 4.46], [0.93, 8.49, 8.6], [6.41, 2.44, 1.73], [5.94, 9.18, 9.1], [6.49, 6.65, 8.08], [3.54, 8.08, 7.69], [2.32, 5.62, 8.55], [7.96, 10.57, 0.19], [5.42, 9.0, 1.57], [5.29, 1.57, 9.81]], "Hf": [[9.8, 5.68, 7.94], [10.14, 0.78, 8.49], [4.66, 6.14, 10.37], [3.74, 2.96, 1.4]], "N": [[5.37, 3.67, 2.98], [5.36, 7.17, 1.23], [10.4, 5.32, 0.96], [6.15, 2.37, 8.29], [5.26, 0.35, 5.18], [4.92, 7.58, 8.77], [4.58, 9.04, 3.35], [0.85, 4.54, 8.57]], "O": [[1.96, 5.58, 3.33], [9.86, 4.77, 6.12], [2.55, 0.35, 5.47], [6.9, 1.36, 0.16], [10.63, 9.55, 7.42], [10.02, 9.18, 3.46], [7.36, 2.17, 5.67], [4.73, 10.62, 9.07], [1.91, 4.36, 5.89], [4.19, 8.72, 6.21], [9.92, 2.72, 1.44], [9.49, 8.21, 1.16], [6.44, 5.49, 9.59], [7.62, 3.73, 1.14], [4.9, 1.27, 2.09], [10.31, 7.27, 9.02], [6.64, 7.45, 6.44], [5.42, 3.22, 0.15], [3.58, 2.15, 7.29], [6.57, 10.06, 7.54], [2.59, 9.53, 8.24], [10.26, 1.06, 4.06], [3.78, 4.65, 8.22], [1.1, 1.83, 9.24], [2.73, 2.4, 3.24], [9.13, 2.35, 9.35], [9.39, 7.26, 6.48], [7.56, 7.93, 8.79], [8.73, 0.66, 7.04], [5.26, 3.82, 5.76], [1.73, 3.48, 1.01], [7.41, 1.91, 3.15], [0.32, 1.84, 6.76], [7.87, 6.16, 1.87], [10.6, 3.77, 3.75], [6.57, 9.42, 0.13], [8.84, 10.18, 9.37], [8.02, 9.51, 5.18], [6.9, 7.1, 4.01], [1.47, 7.61, 4.97], [3.57, 1.76, 10.39], [3.85, 9.57, 0.78], [9.55, 6.3, 3.91], [4.35, 6.29, 4.01], [1.98, 9.74, 3.32], [7.74, 4.39, 4.25], [3.83, 5.02, 1.35], [7.66, 5.36, 7.4], [9.12, 0.1, 1.53], [9.0, 4.81, 9.55], [2.02, 7.14, 7.71], [2.59, 6.29, 10.14], [1.68, 7.69, 1.8], [1.39, 0.62, 1.31], [7.08, 9.39, 2.74], [0.95, 9.43, 10.16]], "Y": [[8.58, 6.84, 10.53], [0.71, 9.83, 5.16], [3.58, 4.24, 4.4], [9.45, 2.69, 5.45]], "Zr": [[8.56, 7.84, 2.92], [7.34, 3.52, 9.77], [3.83, 0.32, 3.6], [1.74, 2.96, 7.49], [2.79, 10.55, 10.2], [5.82, 5.79, 2.68], [9.13, 4.49, 2.36], [7.97, 6.05, 5.51], [8.39, 0.2, 3.42], [1.7, 5.69, 1.26], [8.48, 9.06, 7.27], [10.64, 3.5, 10.3], [2.88, 7.77, 3.48], [0.64, 5.71, 4.86], [0.76, 2.11, 2.58], [0.5, 9.42, 1.62], [4.01, 0.15, 6.77], [5.93, 8.91, 4.98]]}}, "density": {"method": "The volume that VASP's r²SCAN+rVV10 gave after the learned potential's quench.", "known_error": "It was 4% from the measured density (root mean square) in 45 oxide glasses and dense films.", "g_per_cm3": 5.55}, "thermal_conductivity": {"method": "Calculated by the harmonic theory of Allen and Feldman, in r²SCAN+rVV10 without spin, by our plane-wave PAW DFT code. That relaxed the cell's atoms again at its volume, to 0.003 eV/Å, and found its force constants by perturbation theory, at 500 eV and Γ. They were interpolated to 4×4×4 wavevectors, with the long-ranged forces of the Born charges. A mode's diffusivity sums its couplings to the others by the heat flux, and we gave that sum's delta function a Gaussian's standard deviation of 1.3 meV, which is four spacings of the lower half of the modes. The modes have Bose–Einstein statistics, and the structure is frozen at every temperature. Anharmonicity, the long free paths of sound waves, any electrons' heat and a film's interfaces are left out.", "known_error": "It usually reads low, and it failed its check on films. For about 55 bulk oxide glasses at room temperature, it gave a median 0.8 of the measured value, and 0.65 to 1.1 for eight in ten. About a quarter of those were measured as diffusivities, which we multiplied by our own heat capacities. For 19 oxide and nitride films the median was 0.8 too, but that range was 0.5 to 1.6, and it predicted the changes between one laboratory's films no better than assuming none. In–Zn and In–Ga–Zn oxides read 0.45 to 0.75, and no oxide of Hf or Zr could be checked. Other temperatures are nearly unchecked, and the cold values can be much lower still, as Si₃N₄'s was at 100 K.", "at_300_k_w_per_m_k": 1.04, "along_x_y_and_z_at_300_k_w_per_m_k": [1.08, 1.01, 1.02], "by_temperature_w_per_m_k": {"100 K": 0.462, "150 K": 0.676, "200 K": 0.837, "250 K": 0.953, "300 K": 1.04, "400 K": 1.14, "500 K": 1.2, "600 K": 1.23}}, "dielectric_response": {"method": "Perturbation theory in r²SCAN+rVV10 by our DFT code, on a shifted 2×2×2 mesh, with the ions' part from the harmonic modes at Γ. One soft mode can dominate that part in a cell.", "known_error": "These weren't themselves checked against measurements. In 356 oxide cells both constants were a median 2% above those of a method in VASP, whose static constant erred by about 25% against measured oxides. That one was 1.6 to 1.8 times too high for five of nine films with much La or Zr, and only 0.4 to 0.6 of the four highest measured constants, those of Nb₂O₅, SrTa₂O₆, LaLuO₃ and a bismuth borate.", "electronic_dielectric_constant": 4.5, "static_dielectric_constant": 19.6, "mean_born_charges_e": {"Al": 2.99, "Hf": 4.71, "N": -2.86, "O": -2.42, "Y": 3.92, "Zr": 4.88}}, "run_times": ["r²SCAN+rVV10 relaxation, perturbation theory with a field and Allen–Feldman sums in our DFT code (102 atoms): 551 s on 16 vCPUs (AMD EPYC)."]}